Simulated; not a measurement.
{"material": "amorphous Sc₀.₈Zr₀.₂O₁.₆ on GaN", "family": "amorphous insulators on GaN and silicon carbide", "design": {"channel": "GaN", "host": "Sc", "guest": "Zr", "share": 0.2, "nitrogen": 0}, "what": "one periodic stack of partly crystallised Sc₀.₈Zr₀.₂O₁.₆ and GaN(0001), with two interfaces", "formula": "Ga120Sc32Zr8H18N120O73", "method": "Quenched from the melt with the learned potential PET-MAD, and partly relaxed in r²SCAN with the channel's inner planes held. The barriers use this stack's line-up, HSE06 edges for the channel, and dielectric-dependent PBE0 edges for the vibrating glass. The channel is two mirrored halves, whose backs are capped with hydrogen and face each other across a gap.", "check_against_measurements": {"summary": "Barriers for holes were compared with 18 photoemission values from three groups, mostly of simple oxides on GaN. A change of insulator within one group's values was 0.63 eV off, against 1.03 eV for predicting no change, but among the metal oxides alone it was hardly better than predicting no change. Barriers for electrons failed the same check (1.6 eV off, no better than no change), and oxynitrides, the interface's own dipole and the other properties are unchecked.", "properties": {"barrier for holes": {"bar": "missed, with an error in a change of 0.63 eV, where 0.5 was allowed and predicting no change gives 1.03", "least_change_taken_as_resolved": "0.65 eV"}}, "failed": {"barrier for electrons": "an error in a change of 1.63 eV, against a bar of 0.50 and 1.60 for predicting no change"}}, "known_limit": "Against 12 measured cases on GaN and SiC, ten of this method's conduction edges were within about 0.8 eV, as often high as low. MgO's was about 3 eV too low, and that of an oxide of Al and Ti 1.5 eV too high. So a change in the barrier for electrons between insulators was no better than predicting none.", "caveats": ["By our own rule, a cell is partly crystallised if its cations' strongest Bragg peak is over half a perfect crystal's. Glassy ones have 0.15 to 0.4 of it, and some lie between.", "The hybrid's gaps of these glasses can miss those of real films by about 2 eV either way. Silica's is 9.9 eV against a measured 8.9 (Afanas'ev and Stesmans, 2000), and MgO's barriers on GaN are 2.3 eV for holes and 0.1 for electrons, against a measured 1.2 and 2.8 (Supardan and colleagues, 2019)."], "quench_ps": 13.8, "partly_crystallised": true, "strongest_bragg_peak_of_the_cations": 0.667, "barriers_ev": {"electrons": 1.286, "holes": 1.308}, "r2scan_gap_at_one_k_point_ev": 2.43, "largest_force_left_ev_angstrom": 0.053, "structure_from_learned_potential": {"lattice_angstrom": [[9.567, 5.524, 0.0], [-9.567, 5.524, 0.0], [0.0, 0.0, 44.239]], "sites_fractional": [["Ga", 0.0026, 0.5013, 0.6342], ["Ga", 0.1675, 0.834, 0.6339], ["Ga", 0.0027, 0.0027, 0.631], ["Ga", 0.1698, 0.3361, 0.6339], ["Ga", 0.3353, 0.6698, 0.6355], ["Ga", 0.3362, 0.1711, 0.6347], ["Ga", 0.5021, 0.502, 0.6345], ["Ga", 0.6702, 0.8382, 0.6356], ["Ga", 0.5018, 0.0026, 0.6345], ["Ga", 0.6683, 0.336, 0.6354], ["Ga", 0.8355, 0.6689, 0.6342], ["Ga", 0.8337, 0.1676, 0.6338], ["N", 0.1687, 0.6675, 0.6199], ["N", 0.3346, 0.0023, 0.6201], ["N", 0.1714, 0.1712, 0.6192], ["N", 0.3369, 0.5045, 0.6201], ["N", 0.5018, 0.8357, 0.6206], ["N", 0.5035, 0.3369, 0.62], ["N", 0.6681, 0.67, 0.6203], ["N", 0.8335, 0.0021, 0.6192], ["N", 0.667, 0.1694, 0.62], ["N", 0.8351, 0.5007, 0.6201], ["N", 0.0019, 0.8334, 0.6192], ["N", 0.0013, 0.3345, 0.6196], ["Ga", 0.1671, 0.6665, 0.5757], ["Ga", 0.3338, 0.0005, 0.5758], ["Ga", 0.1681, 0.168, 0.5753], ["Ga", 0.3341, 0.501, 0.5759], ["Ga", 0.5003, 0.8335, 0.5761], ["Ga", 0.5007, 0.3339, 0.5758], ["Ga", 0.6667, 0.6673, 0.576], ["Ga", 0.8325, 0.0, 0.5753], ["Ga", 0.6666, 0.1673, 0.5758], ["Ga", 0.8334, 0.4997, 0.5759], ["Ga", 0.0002, 0.8326, 0.5752], ["Ga", 1.0, 0.3334, 0.5756], ["N", 0.0, 0.5, 0.561], ["N", 0.1667, 0.8333, 0.561], ["N", 0.0, 0.0, 0.561], ["N", 0.1667, 0.3333, 0.561], ["N", 0.3333, 0.6667, 0.561], ["N", 0.3333, 0.1667, 0.561], ["N", 0.5, 0.5, 0.561], ["N", 0.6667, 0.8333, 0.561], ["N", 0.5, 0.0, 0.561], ["N", 0.6667, 0.3333, 0.561], ["N", 0.8333, 0.6667, 0.561], ["N", 0.8333, 0.1667, 0.561], ["Ga", 0.0, 0.5, 0.5168], ["Ga", 0.1667, 0.8333, 0.5168], ["Ga", 0.0, 0.0, 0.5168], ["Ga", 0.1667, 0.3333, 0.5168], ["Ga", 0.3333, 0.6667, 0.5168], ["Ga", 0.3333, 0.1667, 0.5168], ["Ga", 0.5, 0.5, 0.5168], ["Ga", 0.6667, 0.8333, 0.5168], ["Ga", 0.5, 0.0, 0.5168], ["Ga", 0.6667, 0.3333, 0.5168], ["Ga", 0.8333, 0.6667, 0.5168], ["Ga", 0.8333, 0.1667, 0.5168], ["N", 0.1667, 0.6667, 0.5023], ["N", 0.3333, 1.0, 0.5023], ["N", 0.1667, 0.1667, 0.5023], ["N", 0.3333, 0.5, 0.5023], ["N", 0.5, 0.8333, 0.5023], ["N", 0.5, 0.3333, 0.5023], ["N", 0.6667, 0.6667, 0.5023], ["N", 0.8333, 1.0, 0.5023], ["N", 0.6667, 0.1667, 0.5023], ["N", 0.8333, 0.5, 0.5023], ["N", 0.0, 0.8333, 0.5023], ["N", 1.0, 0.3333, 0.5023], ["Ga", 0.1667, 0.6667, 0.4581], ["Ga", 0.3333, 1.0, 0.4581], ["Ga", 0.1667, 0.1667, 0.4581], ["Ga", 0.3333, 0.5, 0.4581], ["Ga", 0.5, 0.8333, 0.4581], ["Ga", 0.5, 0.3333, 0.4581], ["Ga", 0.6667, 0.6667, 0.4581], ["Ga", 0.8333, 1.0, 0.4581], ["Ga", 0.6667, 0.1667, 0.4581], ["Ga", 0.8333, 0.5, 0.4581], ["Ga", 0.0, 0.8333, 0.4581], ["Ga", 1.0, 0.3333, 0.4581], ["N", 0.0, 0.5, 0.4436], ["N", 0.1667, 0.8333, 0.4436], ["N", 0.0, 0.0, 0.4436], ["N", 0.1667, 0.3333, 0.4436], ["N", 0.3333, 0.6667, 0.4436], ["N", 0.3333, 0.1667, 0.4436], ["N", 0.5, 0.5, 0.4436], ["N", 0.6667, 0.8333, 0.4436], ["N", 0.5, 0.0, 0.4436], ["N", 0.6667, 0.3333, 0.4436], ["N", 0.8333, 0.6667, 0.4436], ["N", 0.8333, 0.1667, 0.4436], ["Ga", 0.0, 0.5, 0.3994], ["Ga", 0.1667, 0.8333, 0.3994], ["Ga", 0.0, 0.0, 0.3994], ["Ga", 0.1667, 0.3333, 0.3994], ["Ga", 0.3333, 0.6667, 0.3994], ["Ga", 0.3333, 0.1667, 0.3994], ["Ga", 0.5, 0.5, 0.3994], ["Ga", 0.6667, 0.8333, 0.3994], ["Ga", 0.5, 0.0, 0.3994], ["Ga", 0.6667, 0.3333, 0.3994], ["Ga", 0.8333, 0.6667, 0.3994], ["Ga", 0.8333, 0.1667, 0.3994], ["N", 0.1667, 0.6667, 0.3849], ["N", 0.3333, 1.0, 0.3849], ["N", 0.1667, 0.1667, 0.3849], ["N", 0.3333, 0.5, 0.3849], ["N", 0.5, 0.8333, 0.3849], ["N", 0.5, 0.3333, 0.3849], ["N", 0.6667, 0.6667, 0.3849], ["N", 0.8333, 1.0, 0.3849], ["N", 0.6667, 0.1667, 0.3849], ["N", 0.8333, 0.5, 0.3849], ["N", 0.0, 0.8333, 0.3849], ["N", 1.0, 0.3333, 0.3849], ["H", 0.3333, 1.0, 0.3619], ["H", 0.1667, 0.1667, 0.3619], ["H", 0.3333, 0.5, 0.3619], ["H", 0.5, 0.8333, 0.3619], ["H", 0.6667, 0.6667, 0.3619], ["H", 0.6667, 0.1667, 0.3619], ["H", 0.8333, 0.5, 0.3619], ["H", 0.0, 0.8333, 0.3619], ["H", 1.0, 0.3333, 0.3619], ["Ga", 0.0041, 0.5023, 0.9989], ["Ga", 0.1718, 0.8354, 0.9991], ["Ga", 0.0039, 0.0008, 0.0001], ["Ga", 0.1695, 0.3357, 0.9985], ["Ga", 0.3353, 0.6653, 0.9994], ["Ga", 0.337, 0.169, 0.0005], ["Ga", 0.5048, 0.4988, 0.9996], ["Ga", 0.6723, 0.8321, 0.9986], ["Ga", 0.4978, 0.995, 0.002], ["Ga", 0.6691, 0.3354, 0.0035], ["Ga", 0.8362, 0.6668, 0.9989], ["Ga", 0.8398, 0.1667, 0.0025], ["N", 0.171, 0.6692, 0.014], ["N", 0.3348, 0.001, 0.0153], ["N", 0.1678, 0.1692, 0.0142], ["N", 0.3367, 0.4993, 0.0135], ["N", 0.5038, 0.8302, 0.0142], ["N", 0.5016, 0.3337, 0.0156], ["N", 0.6704, 0.6657, 0.0146], ["N", 0.8363, 0.9977, 0.0147], ["N", 0.6687, 0.165, 0.0146], ["N", 0.8387, 0.5025, 0.0145], ["N", 0.0034, 0.8332, 0.0134], ["N", 0.0042, 0.3365, 0.0147], ["Ga", 0.1675, 0.6673, 0.0582], ["Ga", 0.333, 1.0, 0.059], ["Ga", 0.1667, 0.1674, 0.0583], ["Ga", 0.3337, 0.4996, 0.058], ["Ga", 0.5007, 0.8321, 0.0585], ["Ga", 0.4995, 0.3336, 0.0592], ["Ga", 0.6673, 0.6665, 0.0584], ["Ga", 0.8335, 0.9986, 0.0588], ["Ga", 0.6669, 0.1662, 0.0591], ["Ga", 0.8352, 0.5014, 0.0586], ["Ga", 0.0005, 0.8331, 0.0581], ["Ga", 0.0013, 0.3346, 0.0586], ["N", 0.0, 0.5, 0.0732], ["N", 0.1667, 0.8333, 0.0732], ["N", 0.0, 0.0, 0.0732], ["N", 0.1667, 0.3333, 0.0732], ["N", 0.3333, 0.6667, 0.0732], ["N", 0.3333, 0.1667, 0.0732], ["N", 0.5, 0.5, 0.0732], ["N", 0.6667, 0.8333, 0.0732], ["N", 0.5, 0.0, 0.0732], ["N", 0.6667, 0.3333, 0.0732], ["N", 0.8333, 0.6667, 0.0732], ["N", 0.8333, 0.1667, 0.0732], ["Ga", 0.0, 0.5, 0.1174], ["Ga", 0.1667, 0.8333, 0.1174], ["Ga", 0.0, 0.0, 0.1174], ["Ga", 0.1667, 0.3333, 0.1174], ["Ga", 0.3333, 0.6667, 0.1174], ["Ga", 0.3333, 0.1667, 0.1174], ["Ga", 0.5, 0.5, 0.1174], ["Ga", 0.6667, 0.8333, 0.1174], ["Ga", 0.5, 0.0, 0.1174], ["Ga", 0.6667, 0.3333, 0.1174], ["Ga", 0.8333, 0.6667, 0.1174], ["Ga", 0.8333, 0.1667, 0.1174], ["N", 0.1667, 0.6667, 0.1319], ["N", 0.3333, 1.0, 0.1319], ["N", 0.1667, 0.1667, 0.1319], ["N", 0.3333, 0.5, 0.1319], ["N", 0.5, 0.8333, 0.1319], ["N", 0.5, 0.3333, 0.1319], ["N", 0.6667, 0.6667, 0.1319], ["N", 0.8333, 1.0, 0.1319], ["N", 0.6667, 0.1667, 0.1319], ["N", 0.8333, 0.5, 0.1319], ["N", 0.0, 0.8333, 0.1319], ["N", 1.0, 0.3333, 0.1319], ["Ga", 0.1667, 0.6667, 0.1761], ["Ga", 0.3333, 1.0, 0.1761], ["Ga", 0.1667, 0.1667, 0.1761], ["Ga", 0.3333, 0.5, 0.1761], ["Ga", 0.5, 0.8333, 0.1761], ["Ga", 0.5, 0.3333, 0.1761], ["Ga", 0.6667, 0.6667, 0.1761], ["Ga", 0.8333, 1.0, 0.1761], ["Ga", 0.6667, 0.1667, 0.1761], ["Ga", 0.8333, 0.5, 0.1761], ["Ga", 0.0, 0.8333, 0.1761], ["Ga", 1.0, 0.3333, 0.1761], ["N", 0.0, 0.5, 0.1906], ["N", 0.1667, 0.8333, 0.1906], ["N", 0.0, 0.0, 0.1906], ["N", 0.1667, 0.3333, 0.1906], ["N", 0.3333, 0.6667, 0.1906], ["N", 0.3333, 0.1667, 0.1906], ["N", 0.5, 0.5, 0.1906], ["N", 0.6667, 0.8333, 0.1906], ["N", 0.5, 0.0, 0.1906], ["N", 0.6667, 0.3333, 0.1906], ["N", 0.8333, 0.6667, 0.1906], ["N", 0.8333, 0.1667, 0.1906], ["Ga", 0.0, 0.5, 0.2348], ["Ga", 0.1667, 0.8333, 0.2348], ["Ga", 0.0, 0.0, 0.2348], ["Ga", 0.1667, 0.3333, 0.2348], ["Ga", 0.3333, 0.6667, 0.2348], ["Ga", 0.3333, 0.1667, 0.2348], ["Ga", 0.5, 0.5, 0.2348], ["Ga", 0.6667, 0.8333, 0.2348], ["Ga", 0.5, 0.0, 0.2348], ["Ga", 0.6667, 0.3333, 0.2348], ["Ga", 0.8333, 0.6667, 0.2348], ["Ga", 0.8333, 0.1667, 0.2348], ["N", 0.1667, 0.6667, 0.2493], ["N", 0.3333, 1.0, 0.2493], ["N", 0.1667, 0.1667, 0.2493], ["N", 0.3333, 0.5, 0.2493], ["N", 0.5, 0.8333, 0.2493], ["N", 0.5, 0.3333, 0.2493], ["N", 0.6667, 0.6667, 0.2493], ["N", 0.8333, 1.0, 0.2493], ["N", 0.6667, 0.1667, 0.2493], ["N", 0.8333, 0.5, 0.2493], ["N", 0.0, 0.8333, 0.2493], ["N", 1.0, 0.3333, 0.2493], ["H", 0.3333, 1.0, 0.2724], ["H", 0.1667, 0.1667, 0.2724], ["H", 0.3333, 0.5, 0.2724], ["H", 0.5, 0.8333, 0.2724], ["H", 0.6667, 0.6667, 0.2724], ["H", 0.6667, 0.1667, 0.2724], ["H", 0.8333, 0.5, 0.2724], ["H", 0.0, 0.8333, 0.2724], ["H", 1.0, 0.3333, 0.2724], ["O", 0.3352, 0.6753, 0.6783], ["Sc", 0.9944, 0.1242, 0.8671], ["O", 0.5074, 0.0079, 0.6771], ["Sc", 0.4877, 0.3336, 0.7063], ["O", 0.524, 0.9133, 0.8558], ["Sc", 0.0024, 0.3257, 0.6978], ["O", 0.147, 0.7909, 0.8388], ["O", 0.8304, 0.1797, 0.6756], ["O", 0.8368, 0.1601, 0.9604], ["O", 0.3542, 0.5247, 0.9006], ["O", 0.9852, 0.1549, 0.7321], ["O", 0.0143, 0.3207, 0.7816], ["Sc", 0.9722, 0.6097, 0.822], ["O", 0.2704, 0.9155, 0.7811], ["O", 0.0042, 0.0052, 0.6717], ["O", 0.6602, 0.7218, 0.7859], ["Sc", 0.0013, 0.4847, 0.7588], ["Sc", 0.5136, 0.8426, 0.7058], ["O", 0.6779, 0.6514, 0.9081], ["O", 0.5028, 0.6715, 0.7226], ["O", 0.3381, 0.6633, 0.9567], ["Zr", 0.1117, 0.9365, 0.7739], ["O", 0.4571, 0.1865, 0.7934], ["O", 0.6743, 0.5092, 0.7261], ["O", 0.3555, 0.1762, 0.6762], ["Zr", 0.1484, 0.5013, 0.9289], ["O", 0.9968, 0.3273, 0.9047], ["O", 0.1282, 0.6071, 0.7941], ["Sc", 0.3164, 0.3394, 0.8824], ["O", 0.649, 0.7073, 0.845], ["O", 0.6497, 0.1498, 0.9026], ["O", 0.1573, 0.4745, 0.7291], ["O", 0.671, 0.3389, 0.6784], ["Zr", 0.4815, 0.0371, 0.7641], ["Zr", 0.192, 0.023, 0.9331], ["Sc", 0.6741, 0.1749, 0.7017], ["O", 0.5004, 0.9927, 0.96], ["O", 0.3227, 0.9983, 0.9021], ["O", 0.8228, 0.6559, 0.6756], ["Zr", 0.9652, 0.9773, 0.7128], ["O", 0.3347, 0.3493, 0.7286], ["Sc", 0.4852, 0.1691, 0.879], ["Zr", 0.6671, 0.352, 0.8056], ["O", 0.5116, 0.8192, 0.9106], ["O", 0.4564, 0.4268, 0.8443], ["O", 0.006, 0.5051, 0.6769], ["O", 0.4974, 0.4959, 0.6772], ["Sc", 0.6496, 0.542, 0.8672], ["O", 0.8227, 0.7995, 0.7315], ["Sc", 0.1763, 0.3064, 0.7573], ["Sc", 0.141, 0.4362, 0.8198], ["Sc", 0.8297, 0.145, 0.7641], ["O", 0.67, 0.3333, 0.9612], ["O", 0.5706, 0.456, 0.7913], ["Zr", 0.3406, 0.2608, 0.813], ["O", 0.9867, 0.9626, 0.8455], ["O", 0.333, 0.6286, 0.8317], ["O", 0.1994, 0.863, 0.9574], ["Sc", 0.2955, 0.7812, 0.8117], ["O", 0.5031, 0.3454, 0.8969], ["O", 0.2299, 0.6821, 0.9019], ["O", 0.6862, 0.1851, 0.7854], ["O", 0.7971, 0.0165, 0.7993], ["Sc", 0.3461, 0.8427, 0.9323], ["O", 0.6684, 0.8377, 0.6776], ["O", 0.3237, 0.1677, 0.9598], ["O", 0.1633, 0.2954, 0.8478], ["O", 0.3123, 0.1389, 0.8517], ["O", 0.1716, 0.3562, 0.6751], ["Sc", 0.6557, 0.0524, 0.8237], ["O", 0.0289, 0.5197, 0.9578], ["Sc", 0.8396, 0.5151, 0.7013], ["O", 0.8141, 0.1287, 0.8574], ["O", 0.843, 0.4956, 0.7827], ["Sc", 0.3266, 0.0046, 0.6985], ["Sc", 0.9948, 0.1723, 0.9343], ["O", 0.9316, 0.7826, 0.7922], ["Sc", 0.7488, 0.6274, 0.7657], ["O", 0.642, 0.0248, 0.7351], ["Sc", 0.3874, 0.7027, 0.8753], ["Sc", 0.3354, 0.504, 0.7027], ["Sc", 0.6718, 0.9854, 0.8891], ["Sc", 0.1742, 0.6834, 0.7032], ["O", 0.1514, 0.3437, 0.9565], ["O", 0.6839, 0.813, 0.9575], ["O", 0.1689, 0.1339, 0.785], ["Sc", 0.5151, 0.6586, 0.9352], ["O", 0.4912, 0.162, 0.7263], ["O", 0.2981, 0.414, 0.7936], ["O", 0.9818, 0.449, 0.8429], ["O", 0.0067, 0.6302, 0.7298], ["O", 0.0074, 0.0025, 0.9571], ["Zr", 0.6858, 0.4878, 0.9332], ["Sc", 0.8045, 0.8493, 0.8165], ["Sc", 0.6685, 0.163, 0.9468], ["O", 0.524, 0.5025, 0.9579], ["O", 0.1355, 0.9765, 0.7295], ["Sc", 0.8394, 0.333, 0.8748], ["O", 0.8497, 0.3265, 0.728], ["O", 0.8559, 0.005, 0.9055], ["Sc", 0.6673, 0.6733, 0.7003], ["O", 0.3492, 0.8608, 0.7264], ["O", 0.7807, 0.4586, 0.8975], ["O", 0.7716, 0.5227, 0.8371], ["O", 0.8324, 0.6587, 0.9566], ["O", 0.4922, 0.9113, 0.7953], ["Sc", 0.1387, 0.9335, 0.8657], ["O", 0.6398, 0.2335, 0.8451], ["Sc", 0.8508, 0.8302, 0.9288], ["O", 0.1824, 0.8326, 0.6758], ["O", 0.1512, 0.166, 0.9035], ["O", 0.0272, 0.8709, 0.9044], ["Sc", 0.5009, 0.5884, 0.8112]]}, "structure_after_r2scan": {"lattice_angstrom": [[9.567, 5.524, 0.0], [-9.567, 5.524, 0.0], [0.0, 0.0, 44.239]], "sites_fractional": [["Ga", 0.0003, 0.5001, 0.6342], ["Ga", 0.1652, 0.8328, 0.634], ["Ga", 0.0003, 0.0011, 0.6311], ["Ga", 0.1672, 0.3347, 0.6339], ["Ga", 0.3327, 0.6684, 0.6354], ["Ga", 0.3339, 0.1695, 0.6347], ["Ga", 0.4994, 0.5002, 0.6345], ["Ga", 0.6675, 0.8364, 0.6352], ["Ga", 0.4993, 0.0011, 0.6346], ["Ga", 0.6656, 0.3342, 0.6353], ["Ga", 0.8327, 0.6674, 0.634], ["Ga", 0.8314, 0.1663, 0.6337], ["N", 0.1666, 0.6665, 0.6199], ["N", 0.3325, 0.0011, 0.6201], ["N", 0.1692, 0.1699, 0.6193], ["N", 0.3346, 0.5032, 0.6201], ["N", 0.4993, 0.8344, 0.6205], ["N", 0.5011, 0.3354, 0.62], ["N", 0.6655, 0.6683, 0.6202], ["N", 0.8315, 0.0008, 0.6192], ["N", 0.6648, 0.1679, 0.62], ["N", 0.8329, 0.4993, 0.6202], ["N", 0.9996, 0.832, 0.6192], ["N", 0.999, 0.3333, 0.6196], ["Ga", 0.1669, 0.6665, 0.5758], ["Ga", 0.3334, 0.0003, 0.5759], ["Ga", 0.1679, 0.1679, 0.5754], ["Ga", 0.3338, 0.5009, 0.5759], ["Ga", 0.4999, 0.8334, 0.5761], ["Ga", 0.5005, 0.3337, 0.5759], ["Ga", 0.6664, 0.667, 0.576], ["Ga", 0.8322, 0.9999, 0.5753], ["Ga", 0.6662, 0.167, 0.5758], ["Ga", 0.8331, 0.4996, 0.5759], ["Ga", 1.0, 0.8324, 0.5753], ["Ga", 0.9999, 0.3334, 0.5756], ["N", 0.0, 0.5, 0.561], ["N", 0.1667, 0.8333, 0.561], ["N", 0.0, 0.0, 0.561], ["N", 0.1667, 0.3333, 0.561], ["N", 0.3333, 0.6667, 0.561], ["N", 0.3333, 0.1667, 0.561], ["N", 0.5, 0.5, 0.561], ["N", 0.6667, 0.8333, 0.561], ["N", 0.5, 0.0, 0.561], ["N", 0.6667, 0.3333, 0.561], ["N", 0.8333, 0.6667, 0.561], ["N", 0.8333, 0.1667, 0.561], ["Ga", 0.0, 0.5, 0.5168], ["Ga", 0.1667, 0.8333, 0.5168], ["Ga", 0.0, 0.0, 0.5168], ["Ga", 0.1667, 0.3333, 0.5168], ["Ga", 0.3333, 0.6667, 0.5168], ["Ga", 0.3333, 0.1667, 0.5168], ["Ga", 0.5, 0.5, 0.5168], ["Ga", 0.6667, 0.8333, 0.5168], ["Ga", 0.5, 0.0, 0.5168], ["Ga", 0.6667, 0.3333, 0.5168], ["Ga", 0.8333, 0.6667, 0.5168], ["Ga", 0.8333, 0.1667, 0.5168], ["N", 0.1667, 0.6667, 0.5023], ["N", 0.3333, 1.0, 0.5023], ["N", 0.1667, 0.1667, 0.5023], ["N", 0.3333, 0.5, 0.5023], ["N", 0.5, 0.8333, 0.5023], ["N", 0.5, 0.3333, 0.5023], ["N", 0.6667, 0.6667, 0.5023], ["N", 0.8333, 1.0, 0.5023], ["N", 0.6667, 0.1667, 0.5023], ["N", 0.8333, 0.5, 0.5023], ["N", 0.0, 0.8333, 0.5023], ["N", 1.0, 0.3333, 0.5023], ["Ga", 0.1667, 0.6667, 0.4581], ["Ga", 0.3333, 1.0, 0.4581], ["Ga", 0.1667, 0.1667, 0.4581], ["Ga", 0.3333, 0.5, 0.4581], ["Ga", 0.5, 0.8333, 0.4581], ["Ga", 0.5, 0.3333, 0.4581], ["Ga", 0.6667, 0.6667, 0.4581], ["Ga", 0.8333, 1.0, 0.4581], ["Ga", 0.6667, 0.1667, 0.4581], ["Ga", 0.8333, 0.5, 0.4581], ["Ga", 0.0, 0.8333, 0.4581], ["Ga", 1.0, 0.3333, 0.4581], ["N", 0.0, 0.5, 0.4436], ["N", 0.1667, 0.8333, 0.4436], ["N", 0.0, 0.0, 0.4436], ["N", 0.1667, 0.3333, 0.4436], ["N", 0.3333, 0.6667, 0.4436], ["N", 0.3333, 0.1667, 0.4436], ["N", 0.5, 0.5, 0.4436], ["N", 0.6667, 0.8333, 0.4436], ["N", 0.5, 0.0, 0.4436], ["N", 0.6667, 0.3333, 0.4436], ["N", 0.8333, 0.6667, 0.4436], ["N", 0.8333, 0.1667, 0.4436], ["Ga", 0.0, 0.5, 0.3994], ["Ga", 0.1667, 0.8333, 0.3994], ["Ga", 0.0, 0.0, 0.3994], ["Ga", 0.1667, 0.3333, 0.3994], ["Ga", 0.3333, 0.6667, 0.3994], ["Ga", 0.3333, 0.1667, 0.3994], ["Ga", 0.5, 0.5, 0.3994], ["Ga", 0.6667, 0.8333, 0.3994], ["Ga", 0.5, 0.0, 0.3994], ["Ga", 0.6667, 0.3333, 0.3994], ["Ga", 0.8333, 0.6667, 0.3994], ["Ga", 0.8333, 0.1667, 0.3994], ["N", 0.1667, 0.6667, 0.3849], ["N", 0.3333, 1.0, 0.3849], ["N", 0.1667, 0.1667, 0.3849], ["N", 0.3333, 0.5, 0.3849], ["N", 0.5, 0.8333, 0.3849], ["N", 0.5, 0.3333, 0.3849], ["N", 0.6667, 0.6667, 0.3849], ["N", 0.8333, 1.0, 0.3849], ["N", 0.6667, 0.1667, 0.3849], ["N", 0.8333, 0.5, 0.3849], ["N", 0.0, 0.8333, 0.3849], ["N", 1.0, 0.3333, 0.3849], ["H", 0.3333, 1.0, 0.3619], ["H", 0.1667, 0.1667, 0.3619], ["H", 0.3333, 0.5, 0.3619], ["H", 0.5, 0.8333, 0.3619], ["H", 0.6667, 0.6667, 0.3619], ["H", 0.6667, 0.1667, 0.3619], ["H", 0.8333, 0.5, 0.3619], ["H", 0.0, 0.8333, 0.3619], ["H", 1.0, 0.3333, 0.3619], ["Ga", 0.0016, 0.5014, 0.999], ["Ga", 0.1692, 0.8347, 0.9991], ["Ga", 0.0007, 0.9995, 1.0], ["Ga", 0.1663, 0.3342, 0.9982], ["Ga", 0.3325, 0.6644, 0.9995], ["Ga", 0.3339, 0.1677, 0.0003], ["Ga", 0.502, 0.4979, 0.9996], ["Ga", 0.6691, 0.8305, 0.9985], ["Ga", 0.4952, 0.9939, 0.0017], ["Ga", 0.6666, 0.3349, 0.0033], ["Ga", 0.8331, 0.6653, 0.9986], ["Ga", 0.8369, 0.1658, 0.0022], ["N", 0.1687, 0.6685, 0.0141], ["N", 0.3329, 0.0004, 0.0152], ["N", 0.1652, 0.168, 0.0141], ["N", 0.3338, 0.4982, 0.0134], ["N", 0.5014, 0.8295, 0.0141], ["N", 0.4991, 0.3326, 0.0154], ["N", 0.6681, 0.6647, 0.0146], ["N", 0.8336, 0.9967, 0.0145], ["N", 0.6661, 0.1643, 0.0144], ["N", 0.8362, 0.5017, 0.0145], ["N", 0.0007, 0.8321, 0.0133], ["N", 0.0016, 0.3353, 0.0146], ["Ga", 0.1672, 0.6673, 0.0582], ["Ga", 0.3328, 0.0, 0.0589], ["Ga", 0.1662, 0.1673, 0.0582], ["Ga", 0.3333, 0.4995, 0.058], ["Ga", 0.5004, 0.8321, 0.0583], ["Ga", 0.4991, 0.3334, 0.0591], ["Ga", 0.6671, 0.6664, 0.0583], ["Ga", 0.8331, 0.9986, 0.0586], ["Ga", 0.6664, 0.166, 0.059], ["Ga", 0.8348, 0.5015, 0.0586], ["Ga", 1.0, 0.8329, 0.058], ["Ga", 0.0011, 0.3344, 0.0585], ["N", 0.0, 0.5, 0.0732], ["N", 0.1667, 0.8333, 0.0732], ["N", 0.0, 0.0, 0.0732], ["N", 0.1667, 0.3333, 0.0732], ["N", 0.3333, 0.6667, 0.0732], ["N", 0.3333, 0.1667, 0.0732], ["N", 0.5, 0.5, 0.0732], ["N", 0.6667, 0.8333, 0.0732], ["N", 0.5, 0.0, 0.0732], ["N", 0.6667, 0.3333, 0.0732], ["N", 0.8333, 0.6667, 0.0732], ["N", 0.8333, 0.1667, 0.0732], ["Ga", 0.0, 0.5, 0.1174], ["Ga", 0.1667, 0.8333, 0.1174], ["Ga", 0.0, 0.0, 0.1174], ["Ga", 0.1667, 0.3333, 0.1174], ["Ga", 0.3333, 0.6667, 0.1174], ["Ga", 0.3333, 0.1667, 0.1174], ["Ga", 0.5, 0.5, 0.1174], ["Ga", 0.6667, 0.8333, 0.1174], ["Ga", 0.5, 0.0, 0.1174], ["Ga", 0.6667, 0.3333, 0.1174], ["Ga", 0.8333, 0.6667, 0.1174], ["Ga", 0.8333, 0.1667, 0.1174], ["N", 0.1667, 0.6667, 0.1319], ["N", 0.3333, 1.0, 0.1319], ["N", 0.1667, 0.1667, 0.1319], ["N", 0.3333, 0.5, 0.1319], ["N", 0.5, 0.8333, 0.1319], ["N", 0.5, 0.3333, 0.1319], ["N", 0.6667, 0.6667, 0.1319], ["N", 0.8333, 1.0, 0.1319], ["N", 0.6667, 0.1667, 0.1319], ["N", 0.8333, 0.5, 0.1319], ["N", 0.0, 0.8333, 0.1319], ["N", 1.0, 0.3333, 0.1319], ["Ga", 0.1667, 0.6667, 0.1761], ["Ga", 0.3333, 1.0, 0.1761], ["Ga", 0.1667, 0.1667, 0.1761], ["Ga", 0.3333, 0.5, 0.1761], ["Ga", 0.5, 0.8333, 0.1761], ["Ga", 0.5, 0.3333, 0.1761], ["Ga", 0.6667, 0.6667, 0.1761], ["Ga", 0.8333, 1.0, 0.1761], ["Ga", 0.6667, 0.1667, 0.1761], ["Ga", 0.8333, 0.5, 0.1761], ["Ga", 0.0, 0.8333, 0.1761], ["Ga", 1.0, 0.3333, 0.1761], ["N", 0.0, 0.5, 0.1906], ["N", 0.1667, 0.8333, 0.1906], ["N", 0.0, 0.0, 0.1906], ["N", 0.1667, 0.3333, 0.1906], ["N", 0.3333, 0.6667, 0.1906], ["N", 0.3333, 0.1667, 0.1906], ["N", 0.5, 0.5, 0.1906], ["N", 0.6667, 0.8333, 0.1906], ["N", 0.5, 0.0, 0.1906], ["N", 0.6667, 0.3333, 0.1906], ["N", 0.8333, 0.6667, 0.1906], ["N", 0.8333, 0.1667, 0.1906], ["Ga", 0.0, 0.5, 0.2348], ["Ga", 0.1667, 0.8333, 0.2348], ["Ga", 0.0, 0.0, 0.2348], ["Ga", 0.1667, 0.3333, 0.2348], ["Ga", 0.3333, 0.6667, 0.2348], ["Ga", 0.3333, 0.1667, 0.2348], ["Ga", 0.5, 0.5, 0.2348], ["Ga", 0.6667, 0.8333, 0.2348], ["Ga", 0.5, 0.0, 0.2348], ["Ga", 0.6667, 0.3333, 0.2348], ["Ga", 0.8333, 0.6667, 0.2348], ["Ga", 0.8333, 0.1667, 0.2348], ["N", 0.1667, 0.6667, 0.2493], ["N", 0.3333, 1.0, 0.2493], ["N", 0.1667, 0.1667, 0.2493], ["N", 0.3333, 0.5, 0.2493], ["N", 0.5, 0.8333, 0.2493], ["N", 0.5, 0.3333, 0.2493], ["N", 0.6667, 0.6667, 0.2493], ["N", 0.8333, 1.0, 0.2493], ["N", 0.6667, 0.1667, 0.2493], ["N", 0.8333, 0.5, 0.2493], ["N", 0.0, 0.8333, 0.2493], ["N", 1.0, 0.3333, 0.2493], ["H", 0.3333, 1.0, 0.2724], ["H", 0.1667, 0.1667, 0.2724], ["H", 0.3333, 0.5, 0.2724], ["H", 0.5, 0.8333, 0.2724], ["H", 0.6667, 0.6667, 0.2724], ["H", 0.6667, 0.1667, 0.2724], ["H", 0.8333, 0.5, 0.2724], ["H", 0.0, 0.8333, 0.2724], ["H", 1.0, 0.3333, 0.2724], ["O", 0.3295, 0.6727, 0.6781], ["Sc", 0.9848, 0.1168, 0.8668], ["O", 0.5025, 0.005, 0.677], ["Sc", 0.4824, 0.3304, 0.7065], ["O", 0.5129, 0.907, 0.8555], ["Sc", 0.9973, 0.322, 0.6979], ["O", 0.1395, 0.7868, 0.8386], ["O", 0.8258, 0.1779, 0.6754], ["O", 0.8301, 0.1572, 0.9603], ["O", 0.3428, 0.5199, 0.9012], ["O", 0.9808, 0.1518, 0.732], ["O", 0.0063, 0.3152, 0.7812], ["Sc", 0.9633, 0.6045, 0.8219], ["O", 0.263, 0.9057, 0.7802], ["O", 0.0012, 0.0029, 0.6716], ["O", 0.6581, 0.7024, 0.7858], ["Sc", 0.9934, 0.4793, 0.7587], ["Sc", 0.5087, 0.8406, 0.7054], ["O", 0.6696, 0.6472, 0.9079], ["O", 0.4978, 0.6691, 0.7222], ["O", 0.3318, 0.6609, 0.9568], ["Zr", 0.1116, 0.9379, 0.7742], ["O", 0.4497, 0.1705, 0.7939], ["O", 0.6698, 0.5065, 0.7259], ["O", 0.3512, 0.1736, 0.6762], ["Zr", 0.1406, 0.4965, 0.9289], ["O", 0.988, 0.3221, 0.9047], ["O", 0.1184, 0.6001, 0.7942], ["Sc", 0.3059, 0.335, 0.8825], ["O", 0.6411, 0.7059, 0.8447], ["O", 0.6414, 0.1438, 0.9024], ["O", 0.1513, 0.4726, 0.7289], ["O", 0.6656, 0.3352, 0.6782], ["Zr", 0.4747, 0.0303, 0.764], ["Zr", 0.1836, 0.0185, 0.933], ["Sc", 0.6689, 0.1716, 0.7017], ["O", 0.4963, 0.9907, 0.9597], ["O", 0.3144, 0.9943, 0.902], ["O", 0.8165, 0.652, 0.6753], ["Zr", 0.9654, 0.9761, 0.7128], ["O", 0.329, 0.3471, 0.7284], ["Sc", 0.4782, 0.1662, 0.8792], ["Zr", 0.6589, 0.3423, 0.8055], ["O", 0.5023, 0.8138, 0.9102], ["O", 0.4425, 0.43, 0.8458], ["O", 0.0015, 0.5028, 0.6768], ["O", 0.4925, 0.4933, 0.6771], ["Sc", 0.6385, 0.5383, 0.8668], ["O", 0.821, 0.7973, 0.7311], ["Sc", 0.1716, 0.3043, 0.7576], ["Sc", 0.1316, 0.4302, 0.8199], ["Sc", 0.823, 0.1368, 0.7641], ["O", 0.6648, 0.3315, 0.9611], ["O", 0.5395, 0.4269, 0.795], ["Zr", 0.3413, 0.262, 0.8127], ["O", 0.9811, 0.9571, 0.8448], ["O", 0.3229, 0.6228, 0.8318], ["O", 0.1931, 0.8594, 0.9574], ["Sc", 0.2876, 0.775, 0.8115], ["O", 0.4953, 0.3424, 0.897], ["O", 0.2206, 0.6775, 0.9021], ["O", 0.6817, 0.1778, 0.7855], ["O", 0.7874, 0.0043, 0.7988], ["Sc", 0.3392, 0.839, 0.9322], ["O", 0.6619, 0.8332, 0.6771], ["O", 0.3178, 0.1625, 0.9596], ["O", 0.1514, 0.2907, 0.8482], ["O", 0.3093, 0.1393, 0.8517], ["O", 0.1665, 0.3541, 0.6749], ["Sc", 0.6466, 0.0432, 0.8234], ["O", 0.0217, 0.5143, 0.958], ["Sc", 0.8341, 0.5102, 0.7006], ["O", 0.804, 0.1201, 0.8569], ["O", 0.8333, 0.4907, 0.7821], ["Sc", 0.3203, 0.0023, 0.6988], ["Sc", 0.9863, 0.1677, 0.9339], ["O", 0.9325, 0.781, 0.7916], ["Sc", 0.7626, 0.6329, 0.7635], ["O", 0.6375, 0.0216, 0.7347], ["Sc", 0.3762, 0.6957, 0.8754], ["Sc", 0.3298, 0.5015, 0.7026], ["Sc", 0.662, 0.9789, 0.8888], ["Sc", 0.1687, 0.681, 0.7034], ["O", 0.1446, 0.3384, 0.9562], ["O", 0.676, 0.8096, 0.9573], ["O", 0.1694, 0.1357, 0.7846], ["Sc", 0.5067, 0.6542, 0.9351], ["O", 0.486, 0.1588, 0.7263], ["O", 0.2898, 0.4128, 0.7938], ["O", 0.969, 0.4413, 0.8424], ["O", 0.9979, 0.6265, 0.7298], ["O", 0.0004, 0.9989, 0.957], ["Zr", 0.6769, 0.4834, 0.9328], ["Sc", 0.7992, 0.8399, 0.8164], ["Sc", 0.6632, 0.1618, 0.9465], ["O", 0.5166, 0.4989, 0.9579], ["O", 0.1353, 0.9757, 0.7295], ["Sc", 0.8298, 0.3252, 0.8748], ["O", 0.8438, 0.3241, 0.7273], ["O", 0.8467, 0.9999, 0.9054], ["Sc", 0.6613, 0.6703, 0.7], ["O", 0.3438, 0.8576, 0.7259], ["O", 0.7709, 0.45, 0.8975], ["O", 0.7612, 0.5204, 0.8363], ["O", 0.8244, 0.6548, 0.9564], ["O", 0.4849, 0.9023, 0.7948], ["Sc", 0.1344, 0.9307, 0.8656], ["O", 0.633, 0.2292, 0.845], ["Sc", 0.8429, 0.8256, 0.9285], ["O", 0.1771, 0.8303, 0.6758], ["O", 0.1415, 0.1585, 0.9031], ["O", 0.0196, 0.8671, 0.9043], ["Sc", 0.4904, 0.5826, 0.8113]]}, "definitions": "The barrier for holes is the channel's valence edge less the insulator's, and that for electrons is the insulator's conduction edge less the channel's. By our own rule, the glass's valence edge passes over one filled level for every 20 anions, which in oxides usually puts it 0.2 to 0.7 eV under the highest, and with nitrogen can put it further. Its conduction edge passes over up to as many empty levels that are spread over fewer than ten atoms.", "run_times": ["r²SCAN and HSE06 on the channel's crystal (4 atoms): 11 s on 16 vCPUs (Intel Xeon).", "melt, quench and vibrations of the glass with PET-MAD, 6 runs (104 atoms): 4,457 to 4,699 s each on 4 vCPUs (AMD EPYC).", "r²SCAN relaxation of the glass in the DFT code, 6 runs (104 atoms): 127 to 470 s each on 16 vCPUs (AMD EPYC, Intel Xeon).", "levels of the glass in the DFT code, once with HSE06 and twice with dielectric-dependent PBE0, 6 runs (104 atoms): 220 to 714 s each on 16 vCPUs (AMD EPYC, Intel Xeon).", "melt and quench of the insulator on the channel with PET-MAD, 10 runs (281 atoms): 727 to 2,314 s each on 16 vCPUs (AMD EPYC, Intel Xeon).", "r²SCAN relaxation of the stack in the DFT code, 10 runs (371 atoms): 341 to 900 s each on 16 vCPUs (AMD EPYC, Intel Xeon)."]}